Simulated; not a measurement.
{"material": "amorphous In₄₄Zn₂₉Ga₂₇ oxide", "family": "amorphous oxide semiconductors", "design": {"base": "In", "second": "Ga", "second_percent": 27, "third": "Zn", "third_percent": 29, "fourth": null, "fourth_percent": 0}, "nominal_atomic_percent": {"Ga": 11.46, "In": 18.68, "O": 57.54, "Zn": 12.31}, "method": "One cell of this glass, which learned potentials quenched from the melt and DFT then relaxed. One cell's values scatter about the glass's. Springs kept the hot anions from pairing. So fast a quench leaves more disorder than a real glass has, and the composition may really crystallise or unmix. VASP then calculated the cells in r²SCAN+rVV10 at one k-point, without spin. A cell counts as relaxed if no force is over 0.15 eV/Å. A learned potential proposes how the ions follow a strain or a field, and directions in which it slides are pinned. That can leave one cell's modulus a fifth too high. The moduli are Voigt's averages, an upper bound. Neighbours are counted within 1.32 times the cation's usual distance to its three nearest anions, and their means are over the cations. The mean bond length averages each kind of bond's median. The formation energy is from the elements' crystals and molecules, whose runs had their own cutoff and k-meshes, with no correction. The electrons' responses are plain r²SCAN's. ε∞ is from our DFT code, by perturbation theory on a 3×3×3 mesh, with the cells as VASP had relaxed them. The ions' part of κ is VASP's, with Born charges from a finite field at one k-point. The spectrum is VASP's, of independent electrons on a 3×3×3 mesh, with the empty bands raised by HSE06's shift. Tauc's line is fitted where α is 30,000 to 200,000 per cm, and no gap is given where it ends well below the cells' lowest transitions. The index is at 633 nm, from our DFT code's ε∞, with that spectrum's dispersion.", "check_against_measurements": {"summary": "Against measurements on dense films and bulk glasses of oxides and oxynitrides, this method's mean error, and its root-mean-square error in a change, were: density 1% low and 5% (45 cases); Young's modulus 18% low and 21% (29 cases); index 1% high and 3% (34 cases); dielectric constant κ 3% low and 37% (76 cases); Tauc gap 13% low and 23% (31 cases, and 1 with no value). Over amorphous materials of all sorts, they were 1% high and 2% for 50 bond lengths, and 1% high and 13% for 53 coordination numbers. No formation energy or thermal conductivity was compared. Those cases had ε∞ from VASP's finite field at one k-point, so the index and κ with our DFT code's ε∞ haven't been compared with measurements.", "properties": {"density": {"bar": "met", "least_change_taken_as_resolved": "12%"}, "Young's modulus": {"bar": "missed, with an error in a change of 21% (23% among films), against a bar of 11% and 64% for predicting no change", "least_change_taken_as_resolved": "26%"}, "refractive index": {"bar": "missed, with an error in a change of 4.1% among films, against a bar of 3.5% and 19% for predicting no change", "least_change_taken_as_resolved": "7%"}, "dielectric constant κ": {"bar": "missed, with an error in a change of 37% (45% among films), against a bar of 15% and 90% for predicting no change", "least_change_taken_as_resolved": "57%"}, "mean bond length": {"bar": "missed, with an error in a change of 2.7% among films, against a bar of 2% and 22% for predicting no change", "least_change_taken_as_resolved": "4%"}, "mean coordination number": {"bar": "missed, with an error in a change of 13% (15% among films), against a bar of 10% and 69% for predicting no change", "least_change_taken_as_resolved": "17%"}}}, "atoms_in_the_cell": {"Ga": 12, "In": 18, "O": 57, "Zn": 12}, "density_g_per_cm3": 6.095, "youngs_modulus_gpa": 107.622, "mean_coordination": 4.881, "mean_bond_length_angstrom": 2.043, "formation_energy_ev_per_atom": -1.8, "static_dielectric_constant": 14.082, "refractive_index": 2.095, "bulk_modulus_gpa": 93.376, "shear_modulus_gpa": 41.143, "electronic_dielectric_constant": 4.166, "hse06_gap_between_levels_at_gamma_ev": 2.563, "failures": [], "structure_from_the_learned_potential": {"cubic_cell_side_angstrom": 10.816, "positions_angstrom": {"Ga": [[1.051, 1.799, 1.266], [0.212, 2.818, 9.175], [8.689, 0.602, 8.892], [2.553, 4.208, 3.224], [6.617, 6.843, 4.932], [5.195, 10.231, 4.613], [6.383, 8.506, 2.14], [6.995, 9.503, 6.543], [4.71, 4.089, 8.242], [3.453, 10.528, 1.794], [7.6, 3.057, 1.799], [7.596, 3.417, 9.531]], "In": [[0.47, 6.193, 8.309], [3.667, 7.408, 3.727], [7.403, 6.402, 8.449], [10.421, 3.411, 3.288], [0.936, 7.908, 1.667], [9.099, 4.582, 5.949], [1.06, 9.881, 9.808], [9.065, 0.037, 1.612], [9.733, 8.641, 7.783], [0.82, 6.698, 5.048], [3.96, 8.08, 0.137], [2.317, 3.557, 6.397], [4.361, 6.947, 7.237], [2.395, 4.794, 0.217], [6.061, 0.641, 0.223], [5.671, 1.394, 7.262], [7.966, 1.243, 4.473], [5.533, 4.003, 5.014]], "O": [[4.121, 0.34, 3.537], [9.298, 5.851, 7.545], [7.03, 10.258, 4.78], [5.512, 7.102, 1.246], [4.017, 8.189, 8.859], [8.955, 4.315, 1.933], [1.305, 1.679, 10.245], [4.936, 0.706, 9.216], [5.257, 9.749, 1.179], [9.173, 2.432, 9.097], [10.115, 5.401, 4.272], [2.112, 5.984, 3.538], [0.152, 7.912, 9.407], [8.646, 8.751, 6.103], [8.171, 8.189, 9.159], [1.401, 3.146, 4.442], [3.821, 2.444, 7.341], [0.583, 7.928, 6.717], [2.124, 10.326, 8.02], [10.292, 10.641, 8.386], [10.662, 9.593, 0.726], [8.103, 5.091, 9.985], [2.835, 8.702, 2.329], [7.784, 7.337, 3.617], [10.003, 6.771, 1.184], [0.193, 8.294, 3.673], [7.477, 0.213, 7.575], [6.248, 3.806, 2.807], [5.055, 10.217, 6.515], [0.443, 4.575, 9.845], [5.431, 8.55, 3.804], [6.389, 3.206, 8.186], [5.449, 5.789, 8.685], [8.044, 0.181, 10.526], [1.33, 3.629, 1.783], [2.856, 9.942, 0.019], [6.766, 2.717, 0.187], [4.122, 4.89, 6.564], [0.738, 2.563, 7.462], [3.429, 3.777, 9.584], [7.441, 1.313, 2.398], [8.056, 8.984, 1.623], [1.566, 0.069, 5.358], [3.833, 3.099, 4.087], [9.254, 2.793, 4.929], [1.776, 0.592, 2.446], [7.141, 5.205, 5.728], [3.134, 7.783, 5.718], [5.167, 5.958, 4.093], [6.296, 2.119, 5.404], [1.178, 5.268, 6.63], [2.241, 6.831, 0.321], [10.11, 1.882, 1.735], [6.283, 7.685, 6.594], [3.786, 4.486, 1.764], [9.538, 10.689, 3.72], [4.125, 1.432, 0.982]], "Zn": [[0.619, 10.267, 3.769], [9.088, 8.239, 0.078], [2.058, 9.219, 6.392], [8.959, 8.866, 4.168], [4.693, 2.658, 2.305], [2.605, 1.394, 4.246], [0.87, 0.72, 7.069], [5.468, 5.439, 2.108], [3.432, 1.834, 9.882], [4.005, 10.028, 8.424], [9.708, 5.125, 0.212], [9.054, 6.192, 2.792]]}}, "structure_relaxed_by_dft": {"cubic_cell_side_angstrom": 10.782, "positions_angstrom": {"Ga": [[1.032, 1.785, 1.249], [0.208, 2.836, 9.134], [8.661, 0.625, 8.847], [2.55, 4.194, 3.22], [6.587, 6.825, 4.921], [5.164, 10.187, 4.6], [6.386, 8.461, 2.149], [6.963, 9.449, 6.525], [4.693, 4.075, 8.232], [3.442, 10.493, 1.774], [7.6, 3.027, 1.805], [7.56, 3.433, 9.511]], "In": [[0.501, 6.212, 8.334], [3.657, 7.359, 3.676], [7.367, 6.372, 8.357], [10.393, 3.408, 3.289], [0.93, 7.893, 1.653], [9.081, 4.545, 5.96], [1.051, 9.896, 9.769], [9.041, 0.023, 1.603], [9.689, 8.63, 7.748], [0.851, 6.703, 5.068], [3.961, 8.042, 0.115], [2.325, 3.559, 6.383], [4.29, 6.895, 7.201], [2.389, 4.778, 0.233], [6.046, 0.635, 0.242], [5.643, 1.377, 7.24], [7.945, 1.206, 4.468], [5.546, 3.978, 5.004]], "O": [[4.127, 0.355, 3.504], [9.315, 5.816, 7.546], [7.008, 10.191, 4.755], [5.478, 7.066, 1.259], [3.913, 8.133, 8.805], [8.935, 4.314, 1.943], [1.284, 1.652, 10.185], [4.954, 0.686, 9.19], [5.245, 9.702, 1.181], [9.136, 2.456, 9.061], [10.106, 5.391, 4.308], [2.083, 5.97, 3.504], [0.114, 7.93, 9.413], [8.589, 8.63, 6.067], [8.106, 8.168, 9.09], [1.387, 3.153, 4.451], [3.782, 2.396, 7.346], [0.586, 7.953, 6.716], [2.128, 10.341, 7.995], [10.264, 10.631, 8.331], [10.654, 9.604, 0.738], [8.048, 5.119, 9.961], [2.806, 8.689, 2.331], [7.735, 7.308, 3.576], [9.984, 6.756, 1.185], [0.182, 8.26, 3.666], [7.475, 0.218, 7.504], [6.246, 3.772, 2.826], [5.02, 10.169, 6.503], [0.446, 4.575, 9.836], [5.405, 8.5, 3.807], [6.371, 3.195, 8.144], [5.41, 5.779, 8.684], [8.025, 0.182, 10.481], [1.322, 3.61, 1.778], [2.86, 9.902, 10.774], [6.733, 2.717, 0.198], [4.143, 4.843, 6.531], [0.699, 2.609, 7.4], [3.381, 3.767, 9.54], [7.393, 1.268, 2.385], [8.049, 8.943, 1.589], [1.575, 0.088, 5.331], [3.825, 3.078, 4.092], [9.202, 2.781, 4.907], [1.766, 0.595, 2.44], [7.132, 5.201, 5.765], [3.091, 7.75, 5.662], [5.144, 5.912, 4.089], [6.271, 2.085, 5.382], [1.34, 5.347, 6.695], [2.236, 6.811, 0.31], [10.048, 1.888, 1.718], [6.218, 7.646, 6.593], [3.789, 4.462, 1.761], [9.515, 10.658, 3.718], [4.096, 1.43, 0.961]], "Zn": [[0.632, 10.232, 3.743], [9.062, 8.197, 0.035], [2.083, 9.22, 6.377], [8.953, 8.818, 4.153], [4.689, 2.622, 2.309], [2.606, 1.399, 4.234], [0.877, 0.756, 7.034], [5.481, 5.394, 2.095], [3.411, 1.812, 9.801], [3.997, 9.985, 8.416], [9.665, 5.118, 0.214], [9.053, 6.181, 2.803]]}}, "run_times": ["r²SCAN response to a field in our DFT code, 4 runs (99 to 101 atoms): 27 to 31 s each on one H100."]}